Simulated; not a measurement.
{"formula": "Na2Ge3P3", "space_group": "C2/m", "property": "point defect", "of": {"defect": "interstitial H"}, "method": {"name": "DD-RSH-CAM supercell at one k-point, with the atoms held where r²SCAN left them after a search in PBEsol, and corrected for its size", "program": "VASP 6.6.1, with our DFT code for the band gap and the permittivities, our DFT code for the step to the valence-band top, and pydefect 0.10.1 for the correction", "known_error": "Hydrogen's levels were 0.13 eV from measured ones on average in eight semiconductors. Any check of this hybrid's levels against measurement, here or in the notes, used r²SCAN's step from the supercell's highest filled level to the valence-band top. None was repeated with the hybrid's own step, which is used here. That step is calculated in our DFT code, and is taken to be the same in VASP."}, "notes": ["Charges from +1 to −1 were calculated, in a supercell of 48 atoms whose images lie 10.3 Å apart. There, at one mean-value k-point, away from Γ, VASP relaxed 13 defect structures with PBEsol, and then, with r²SCAN, the best at each charge that the defect held. A relaxation stops, often at its first step in the second functional, once it is predicted to gain under 4 meV more in the first or 8 meV in the second, and that gain is counted. One that runs out of steps may have up to 50 meV left. The size correction (after Kumagai and Oba) uses a static permittivity of 11.3 to 13.0 by axis.", "Only its likeliest places were calculated, so a lower one may have been missed. Only the nearest neighbours are listed, so longer bonds may be left out.", "The remaining notes are on the crystal's structure and ground state.", "The gap in r²SCAN is typically 20 to 30% too narrow, by our tests."], "values": {"host_band_gap_eV": 1.91, "stable_charges": [1, -1], "transition_levels": [{"charges": "+1/-1", "above_valence_band_eV": 1.56, "below_conduction_band_eV": 0.34}]}, "structure": {"cell": {"a": 17.614, "b": 3.615, "c": 11.374, "beta": 93.06}, "sites": [["Na", "4i", 0.1531, 0, 0.0345], ["Na", "4i", 0.1674, 0, 0.3608], ["Ge", "4i", 0.01, 0, 0.207], ["Ge", "4i", 0.0433, 0, 0.5885], ["Ge", "4i", 0.3273, 0, 0.2376], ["P", "4i", 0.2522, 0, 0.804], ["P", "4i", 0.373, 0, 0.4373], ["P", "4i", 0.4356, 0, 0.1288]], "relaxed_in": "r²SCAN", "starting_structure": "a calculated one from the Open Quantum Materials Database"}, "ground_state": {"method": "r²SCAN", "program": "our DFT code", "energy_above_hull_meV_per_atom": 0, "magnetic_order": "none"}, "notes_on_the_results": {"notes": ["VASP then ran DD-RSH-CAM on three of the defect's structures and on the perfect cell, with the atoms held. Those are the states that were stable in r²SCAN or might become so, and the hybrid hasn't tested any other charge. The valence-band top is the perfect cell's highest level, moved by DD-RSH-CAM's own step from its k-point to the true top, and the gap of 1.9 eV is DD-RSH-CAM's by our DFT code. The step from the perfect cell's highest filled level to the valence-band top is 0.51 eV, by two DD-RSH-CAM runs in our DFT code on r²SCAN's structures: the perfect supercell at its one k-point, and the crystal's own cell on a k-mesh. Having only one k-point shifts that level, usually downwards through the exact exchange, and counting the step from it cancels that error. DD-RSH-CAM's share of exact exchange falls from 100% at short range to 13% at long range, which is the inverse of the crystal's electronic permittivity, and is half way between at 0.4 Å.", "As the Fermi level rises through the gap, the defect's charge goes from +1 to −1. (+1/−1) lies 1.56 eV above the valence-band top and 0.34 eV below the conduction-band bottom. It takes more than one electron at once (negative U), and there the charge 0 lies 0.29 eV higher by a hydrogen-like estimate.", "Counting from the valence-band top, the study from r²SCAN's energies, in HSE06's gap of 1.7 eV, has (+1/−1) at 1.35 eV. That puts (+1/−1) 0.37 eV below HSE06's conduction-band bottom.", "At a charge of +1, it has 1 Ge at 1.58 Å. At a charge of −1, it has 2 Na at 2.44 Å, 4 Ge at 2.51 to 2.69 Å and 1 P at 2.57 Å."]}, "run_times": {"this_property": ["Our DFT code, r²SCAN DFPT permittivity and Born charges with their ground state (16 atoms, 60 k-points, further k-points of its own for the field's response): 72 s on 16 vCPUs (AMD EPYC).", "Our DFT code, RPA@r²SCAN dielectric matrix at one q-point with its ground state (16 atoms, 3 k-points, 1,509 empty bands, 150 eV screening cutoff): 34 s on 16 vCPUs (AMD EPYC).", "Our DFT code, DD-RSH-CAM single point (16 atoms, 60 k-points): 2.8 min on 32 vCPUs (Intel Xeon).", "Our DFT code, DD-RSH-CAM's screened stand-in single point with band energies (16 atoms, 60 k-points, bands at 6 k-points): 4.4 min on 32 vCPUs (Intel Xeon).", "Our DFT code, r²SCAN single point (16 atoms, 48 k-points): 19 s on 4 vCPUs (Intel Xeon).", "Our DFT code, HSE06 single point with band energies (16 atoms, 60 k-points, bands at 6 k-points): 2.5 min on 32 vCPUs (Intel Xeon).", "Our DFT code, r²SCAN single point with band energies (16 atoms, 60 k-points, bands at 4 k-points): 24 s on 4 vCPUs (Intel Xeon).", "Our DFT code, r²SCAN DFPT Γ-point phonons, permittivity and Born charges with their ground state (16 atoms, 60 k-points, further k-points of its own for the field's response): 80 s on 16 vCPUs (AMD EPYC).", "pydefect, finite-size charge corrections, 15 runs: 2 s each on 4 vCPUs (AMD EPYC), summing to 30 s.", "Our DFT code, DD-RSH-CAM single point of the perfect supercell for the step to the valence-band top (48 atoms, 1 k-point): 14 s on 16 vCPUs (Intel Xeon).", "Our DFT code, DD-RSH-CAM single point with band edges for the step to the valence-band top (16 atoms, 63 k-points): 53 s on 16 vCPUs (Intel Xeon).", "Its runs, timed or not, include those on the perfect crystal, and the semilocal search for the defect's structures."]}}